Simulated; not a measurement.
{"formula": "LiSc2Br6", "space_group": "C2/c", "property": "effective masses", "method": {"name": "r²SCAN+rVV10 without spin–orbit coupling or phonons, as the bare bands' conductivity masses, averaged over each edge's carriers at 300 K", "program": "The DFT code and BoltzTraP2 26.3.1", "known_error": "We have no test on magnets or on bands as narrow as its holes', whose masses depend strongly on the functional, and whose real carriers often hop as small polarons."}, "notes": ["A carrier's mass is the harmonic mean over directions.", "The distance to the next band is the least at one k-point, among the states within 0.1 eV of the edge.", "The moments are held in their order, which a real crystal may have lost at 300 K. Another order, even of nearly the same energy, can halve or double a heavy mass.", "Values are capped at 50 mₑ. A heavier mass is only rough, and the interpolation's noise can make it far too light.", "Coordinates of k are in the reciprocal axes of the conventional cell.", "The remaining notes are on the crystal's structure and ground state.", "Without a U, the gap in r²SCAN+rVV10 of a compound with moments on an open d shell can be several times too narrow.", "r²SCAN+rVV10 can choose the wrong magnetic order, or give one to a crystal that really has none."], "caution": "Some of these results are doubtful; see the notes after them.", "values": {"electron_mass_mₑ": 2.6, "electron_masses_by_direction_mₑ": {"along c": 1.5, "normal to the bc plane": 3.8, "along b": 4.9}, "electron_density_of_states_mass_mₑ": 3.2, "effective_density_of_conduction_states_at_300_K_per_cm3": 1.5e+20, "conduction_bottom_at": "zone-boundary point k = (0.5, 0.5, −0.5)", "distance_to_the_next_conduction_band_of_its_spin_eV": 0.06, "hole_mass_mₑ": 12, "hole_masses_by_direction_mₑ": {"along b": 5.3, "at 10° from a": 18, "at 10° from the normal to the ab plane": "over 50"}, "hole_density_of_states_mass_mₑ": 15, "effective_density_of_valence_states_at_300_K_per_cm3": 1.5e+21, "valence_top_at": "near k = (0.08, 0.42, −0.33)", "distance_to_the_next_valence_band_of_its_spin_eV": 2.87}, "structure": {"cell": {"a": 13.034, "b": 11.365, "c": 6.686, "beta": 100.97}, "sites": [["Li", "4e", 0, 0.085, 0.25], ["Sc", "8f", 0.2448, 0.4016, 0.9894], ["Br", "8f", 0.117, 0.2493, 0.1125], ["Br", "8f", 0.1273, 0.0753, 0.6322], ["Br", "8f", 0.1347, 0.4207, 0.6225]], "relaxed_in": "r²SCAN+rVV10", "starting_structure": "a calculated one from the Alexandria database"}, "ground_state": {"method": "r²SCAN+rVV10", "program": "dft", "energy_above_hull_meV_per_atom": 18, "magnetic_order": "antiferromagnetic"}, "notes_on_the_results": {"notes": ["Holes, whose edge lies at a point near k = (0.08, 0.42, −0.33): 5.27 mₑ along b, 17.8 at 10° from a and 140 at 10° from the normal to the ab plane, with a harmonic mean of 11.9. Their density-of-states mass, with all bands and valleys, is 15.2 mₑ. At the edge's own wavevector, the next band of its spin lies 3.10 eV lower. Among the states within 0.1 eV of the edge, that vertical distance falls to about 2.87 eV.", "The gap of these bands, 0.68 eV, is well under HSE06's, 1.45, so their edges may be other states than the real ones, or have other shapes."]}, "run_times": {"this_property": ["r²SCAN+rVV10 single point with band energies, 6 runs (18 atoms, 90 k-points, spin-polarised): from 22 s (bands at 1 k-point) to 1.8 min (bands at 320 k-points) on 16 vCPUs (Intel Xeon), summing to 6.9 min.", "BoltzTraP2, band interpolation and Boltzmann transport (18 atoms, 10 bands, 493 irreducible k-points): 5 s on 4 vCPUs (AMD EPYC).", "Together these used 1.8 vCPU-hours."]}}